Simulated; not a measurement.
{"formula": "TlInHfF6", "space_group": "P4_2nm", "property": "relaxed structure and formation energy", "method": {"name": "r²SCAN", "program": "our DFT code", "known_error": "On layered and molecular crystals in our tests, it missed measured formation enthalpies by 0.09 eV per atom on average, and without dispersion forces made volumes 4% too large. Its competing phases and elements may have used any of our builds. Put on one zero, their energies agreed within 0.13 meV per atom in nine of ten, but about one magnetic run in fifty ended in another state."}, "notes": ["A learned potential took the relaxation's first steps, and DFT finished it. No distortion of lower symmetry was looked for, except any that an order of spins or orbitals brings, so the crystal may be unstable against one.", "The values with spin–orbit coupling rest on a further run, with no atom moved. All the others leave it out. In our tests on six compounds, our DFT code and VASP differed by 0.01 eV per atom on average in the coupling's effect on the formation energy.", "The hull is built from a list of measured and predicted phases of these elements, in the same method. Most of those were relaxed by a learned potential and then loosely by DFT, which in a few left the potential's cell as it was.", "In our tests the cohesive energies of 22 transition metals missed by 0.4 eV per atom on average, and a compound carries its elements' errors in proportion.", "Without spin–orbit coupling, which lowers free atoms of Tl, Pb, Bi and Po, the cohesive energy is too high.", "A label such as F1 counts that element's sites, in the structure's order.", "Our list of phases has no other structure of this formula, so none was compared.", "The gap of a halide in r²SCAN is typically 25 to 35% too narrow, by our tests.", "With spin–orbit coupling a gap in r²SCAN is usually too narrow, so it needn't be nearer the real one than the gap without."], "values": {"formation_energy_eV_per_atom": -3.09, "energy_above_hull_meV_per_atom": 61, "cohesive_energy_eV_per_atom": 4.88, "band_gap_eV": 3.87, "gap_is_direct": false, "least_direct_gap_eV": 3.95, "density_g_per_cm3": 5.42, "volume_Å3_per_atom": 20.83, "magnetic_order": "none", "formation_energy_with_spin_orbit_eV_per_atom": -3.064, "band_gap_with_spin_orbit_eV": 3.53, "least_direct_gap_with_spin_orbit_eV": 3.61, "dimensions_of_bonding": 2, "is_polar": true, "nearest_neighbours_Å": {"Hf–F": 1.98, "In–F": 2.47, "Tl–F": 2.57}, "neighbours": {"Tl": "6 F (2 at 2.57, 2 at 2.97 and 2 at 3.01 Å, the nearest two 137° apart)", "In": "4 F (2 at 2.47 and 2 at 2.55 Å) [InF₄, all to one side, with angles of 83, 88 and 161°]", "Hf": "6 F (2 at 1.98, 2 at 2.01 and 2 at 2.03 Å) [HfF₆ octahedron, angles 85 to 92°]", "F1": "1 Hf at 1.98 Å and 1 Tl at 2.57 Å (Hf–F–Tl 157°)", "F2": "1 Hf at 2.01 Å, 1 In at 2.47 Å (Hf–F–In 142°) and 1 Tl at 3.01 Å", "F3": "1 Hf at 2.03 Å, 1 In at 2.55 Å (Hf–F–In 135°) and 1 Tl at 2.97 Å"}, "lowest_mixture_of_other_formulas": [{"formula": "TlHfF5", "space_group": "P2_1/c", "share_of_atoms": 0.778, "formation_energy_eV_per_atom": -3.516, "structure_is_from": "the Materials Project"}, {"formula": "InF2", "space_group": "C2/c", "share_of_atoms": 0.167, "formation_energy_eV_per_atom": -2.498, "structure_is_from": "Alexandria"}, {"formula": "In", "share_of_atoms": 0.056}], "energy_above_that_mixture_meV_per_atom": 61}, "structure": {"cell": {"a": 5.367, "c": 13.016}, "sites": [["Tl", "2a", 0, 0, 0], ["In", "2a", 0, 0, 0.3248], ["Hf", "2a", 0, 0, 0.6795], ["F", "4c", 0.1848, 0.1848, 0.5725], ["F", "4c", 0.1791, 0.1791, 0.7935], ["F", "4c", 0.2325, 0.2325, 0.1835]], "relaxed_in": "r²SCAN", "before_relaxation": {"source": "a calculated one from the Alexandria database", "space_group": "P4_2nm", "cell": {"a": 5.662, "c": 12.261}, "sites": [["Tl", "2a", 0, 0, 0], ["In", "2a", 0, 0, 0.322], ["Hf", "2a", 0, 0, 0.6685], ["F", "4c", 0.1733, 0.1733, 0.5507], ["F", "4c", 0.1741, 0.1741, 0.788], ["F", "4c", 0.2472, 0.2472, 0.1711]]}}, "notes_on_the_results": {"notes": ["Through its 6 F, Tl shares edges with 1 In and 1 Hf, and corners with 2 In and 4 Hf. Through its 4 F, In shares an edge with 1 Tl, and corners with 2 Tl and 4 Hf. Through its 6 F, Hf shares an edge with 1 Tl, and corners with 4 Tl and 4 In.", "The strongest bonds, judged by their lengths, form layers, and the shortest contact between those is Tl–F at 3.01 Å.", "The formation energy is relative to hcp Tl, tetragonal In, hcp Hf and F₂ molecules.", "No moments survive from a start with parallel spins.", "The band gap is indirect, from Γ to A. The least direct gap lies at A."]}, "run_times": {"relaxation_and_ground_state": ["The learned potential PET-MAD, first guess at the structure, which DFT may not use (18 atoms): 13 s on 4 vCPUs (AMD EPYC).", "Our DFT code, r²SCAN single point, 2 runs (18 atoms): 11 s (16 k-points) and 25 s (32 k-points, spin-polarised) on 4 vCPUs (Intel Xeon).", "Our DFT code, r²SCAN relaxation (18 atoms, 32 k-points, 7 steps): 60 s on 4 vCPUs (Intel Xeon).", "Our DFT code, r²SCAN relaxation (18 atoms, 100 k-points, 2 steps): 8 s on 16 vCPUs (Intel Xeon).", "Our DFT code, r²SCAN single point with band energies, 2 runs (18 atoms, 32 k-points): 19 s (bands at 6 k-points) and 30 s (bands at 27 k-points) on 4 vCPUs (Intel Xeon).", "Our DFT code, r²SCAN+SOC single point with band energies, 2 runs (18 atoms, 16 k-points): 25 s (bands at 11 k-points) and 32 s (with a search for the band edges over many further k-points) on 16 vCPUs (Intel Xeon).", "Together these used 28 vCPU-minutes."]}}